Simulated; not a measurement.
{"formula": "Ca4Cu", "space_group": "C2/m", "property": "plasma frequency and Fermi velocity", "method": {"name": "r²SCAN", "program": "The DFT code and BoltzTraP2 26.3.1", "known_error": "In our tests on 28 metals, its plasma frequencies missed the measured ones by 13% in the median and were mostly too high, most of all in the magnets Fe and FeSn, at 1.7 and 2.6 times the measured."}, "notes": ["BoltzTraP2 interpolated the bands from 3736 irreducible k-points. The sums over the Fermi surface are at 300 K, without spin–orbit coupling. The plasma frequency is Drude's, unscreened. All electrons are taken to have one mean free path λ, which isn't calculated. Correlations that make electrons heavier are left out."], "structure": {"cell": {"a": 15.959, "b": 6.444, "c": 7.35, "beta": 112.25}, "sites": [["Ca", "4i", 0.0687, 0, 0.3566], ["Ca", "4i", 0.1625, 0, 0.9927], ["Ca", "4i", 0.3215, 0, 0.6913], ["Ca", "4i", 0.4138, 0, 0.2598], ["Cu", "4g", 0, 0.3075, 0]], "relaxed_in": "r²SCAN", "starting_structure": "a calculated one from the Alexandria database"}, "values": {"plasma_frequency_eV": 3.1, "rms_fermi_velocity_1e5_m_per_s": 4.0, "resistivity_times_mean_free_path_1e-16_ohm_m2": 21.9, "lowest_plasma_frequency_eV": 2.92, "highest_plasma_frequency_eV": 3.31, "resistivity_times_mean_free_path_along_best_axis_1e-16_ohm_m2": 19.8, "resistivity_times_mean_free_path_along_worst_axis_1e-16_ohm_m2": 24.5}, "ground_state": {"method": "r²SCAN", "program": "dft", "energy_above_hull_meV_per_atom": 48, "magnetic_order": "none"}, "notes_on_the_results": {"notes": ["The plasma frequency is 3.31 eV at 4° from the normal to the ab plane, 3.05 along b and 2.92 at 4° from a, with a root mean square of 3.10. On their own k-mesh, these sums have 0.81 states per eV and atom at the Fermi level.", "The resistivity times λ is 19.8 × 10⁻¹⁶ Ω m² at 6° from the normal to the ab plane, 22.0 along b and 24.5 at 6° from a, with a harmonic mean of 21.9."]}, "run_times": {"this_property": ["r²SCAN single point with band energies, 11 runs (10 atoms, 128 k-points): from 13 s (bands at 184 k-points) to 79 s (bands at 1,245 k-points) on 16 vCPUs, summing to 6.3 min.", "BoltzTraP2, band interpolation and Boltzmann transport, 4 runs (10 atoms, 8 bands): from 3 s (440 irreducible k-points) to 8 s (1,412 irreducible k-points) on 4 vCPUs (Intel Xeon), summing to 21 s.", "BoltzTraP2, band interpolation and Boltzmann transport (10 atoms, 8 bands, 3,736 irreducible k-points): 27 s on 32 vCPUs (AMD EPYC).", "Together these used 1.9 vCPU-hours."]}}